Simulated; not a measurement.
{"formula": "Sc5SbSe5", "space_group": "C2/m", "property": "orbital make-up of the electronic states", "method": {"name": "r²SCAN, with Löwdin's projections of the states", "program": "our DFT code", "known_error": "In our tests on 61 crystals, our DFT code and VASP agreed within 0.05 eV on a centre and 1 point on a share nine times in ten, but another choice of orbitals often changes a share by 10 to 60% of itself, and typically moves a centre by 0.1 eV, or by 0.3 for an early metal's d and 0.7 for a metal's p."}, "notes": ["Our DFT code projects the states on free atoms' orbitals, made orthogonal by Löwdin's method, and our own script averages over energy, so counts and shares are approximate.", "A shell's centre is the mean energy of the middle 80% of its filled states, over all its element's atoms, and its marks are the means around their 10% and 90% points. Its count includes its share of the bonds, so a formally empty shell has one too.", "Energies are from the Fermi level, and states are counted down to −17 eV. A shell may have gaps between its marks, so its centre is a mean and needn't be a level. Weight in a distant band can pull a mark far out, and the centre too.", "Densities of states are of both spins, and are converged to about 5%, except beside narrow peaks and in dips. Those at the Fermi level are averaged over about 0.1 eV, so beside a steep edge they take in its tail.", "The rest of the states lies in shells that aren't named, such as most elements' outer s, or in no orbital, as between the atoms. Most metals' empty p shells aren't projected on, so their neighbours' counts and shares take in part of that weight.", "The d shell of Sc is wide enough to take in part of the neighbours' states, so its weight in the filled states and at the Fermi level can be too high.", "These states are calculated without spin–orbit coupling, which would split Sb 5p and Se 4p."], "values": {"filled_shells": {"Sc 3d": {"electrons_per_atom": 1.8, "centre_eV": -3.43, "lower_mark_eV": null, "upper_mark_eV": -0.3}, "Sb 5s": {"electrons_per_atom": 1.5, "centre_eV": -10.35, "lower_mark_eV": -10.5, "upper_mark_eV": -8.9}, "Sb 5p": {"electrons_per_atom": 4.0, "centre_eV": -3.26, "lower_mark_eV": -5.5, "upper_mark_eV": -2.1}, "Se 4p": {"electrons_per_atom": 4.8, "centre_eV": -4.26, "lower_mark_eV": -5.7, "upper_mark_eV": -2.6}}, "states_at_the_fermi_level_per_eV_per_atom": 0.37, "mean_states_per_eV_per_atom_in_ranges_from_the_fermi_level": {"−1.5 to 0 eV": 0.12, "−0.3 to 0 eV": 0.3, "0 to 0.3 eV": 0.44, "0 to 1.5 eV": 1.06}, "shares_at_the_fermi_level_percent": {"Sc 3d": 87, "Se 4p": 6, "Sb 5p": 2, "the rest": 5}, "states_at_the_fermi_level_per_eV_per_atom_of_its_element": {"Sc 3d": 0.71, "Sb 5s": 0.003, "Sb 5p": 0.077, "Se 4p": 0.051}}, "structure": {"cell": {"a": 12.305, "b": 5.545, "c": 7.801, "beta": 108.23}, "sites": [["Sc", "2a", 0, 0, 0], ["Sc", "4i", 0.3316, 0, 0.6544], ["Sc", "4i", 0.3342, 0, 0.1802], ["Sb", "2b", 0, 0.5, 0], ["Se", "2d", 0, 0.5, 0.5], ["Se", "4i", 0.1647, 0, 0.3344], ["Se", "4i", 0.1714, 0, 0.8391]], "relaxed_in": "r²SCAN", "starting_structure": "a calculated one from the Alexandria database"}, "ground_state": {"method": "r²SCAN", "program": "our DFT code", "energy_above_hull_meV_per_atom": 38, "magnetic_order": "none"}, "notes_on_the_results": {"notes": ["Part of Sc 3d lies far down, among the s bands, which pull its lower mark down to −8.5 eV, so that isn't given as a value.", "Within 1.5 eV of the Fermi level the density of states, per eV and atom and averaged over about 0.1 eV, is highest (2.20) at the upper end of that range. Unaveraged, it is under 0.002, as in a gap or a very light band, from about −1.33 to −1.03 eV."]}, "run_times": {"this_property": ["Our DFT code, r²SCAN single point with density of states (11 atoms, 245 k-points, 1,521-point k-mesh for the density of states): 38 s on 16 vCPUs (AMD EPYC)."]}}